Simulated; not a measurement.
{"formula": "BaCoCm2S5", "space_group": "I4/mcm", "property": "band gap", "method": {"name": "HSE06, without phonons or spin–orbit coupling, but for the values that name the coupling", "program": "dft", "known_error": "We have no test on such magnets, and in our tests on four magnetic dioxides of actinides HSE06 missed the measured gap by 0.3 eV on average."}, "notes": ["Whether the gap is direct is judged in the zone of the magnetic cell, which is twice as large as the crystal's primitive cell and folds its bands.", "HSE06 can open a false gap in a magnetic chalcogenide, pnictide or intermetallic compound of V, Cr, Fe, Co or Ni that is really a metal, or make a real gap far too wide: in one of our tests three times the measured one.", "That is with the moments along c, and is only an estimate, since a magnet's band edges may be other states in the two methods.", "The remaining notes are on the crystal's structure and ground state.", "Nearly all the compounds of Cm from which the hull is built are copies of like elements' compounds, so a missing competing phase is likelier than usual.", "r²SCAN can choose the wrong magnetic order, or give one to a crystal that really has none."], "caution": "The crystal's structure or ground state is in some doubt; see the notes after the results.", "values": {"band_gap_eV": 1.93, "gap_type": "direct", "least_direct_gap_eV": 1.93, "band_gap_with_spin_orbit_eV": 1.92}, "structure": {"cell": {"a": 7.77, "c": 13.503}, "sites": [["Ba", "4a", 0, 0, 0.25], ["Co", "4b", 0, 0.5, 0.25], ["Cm", "8h", 0.1626, 0.6626, 0], ["S", "4c", 0, 0, 0], ["S", "16l", 0.1472, 0.6472, 0.3659]], "relaxed_in": "r²SCAN", "starting_structure": "a guess, made by putting other elements into another crystal's structure, with its cell estimated from like compounds, by learned potentials and a fit to DFT's volumes"}, "ground_state": {"method": "r²SCAN", "program": "dft", "energy_above_hull_meV_per_atom": 20, "band_gap_eV": 0.69, "band_gap_with_spin_orbit_eV": 0.67, "magnetic_order": "antiferromagnetic"}, "notes_on_the_results": {"notes": ["The gap with spin–orbit coupling is HSE06's, less the 0.01 eV that the coupling takes from the gap in r²SCAN on this structure.", "The coupling changes the ground state's gap by at most a third, and on average narrows its direct gaps by under a third of the least one, so the bands are taken not to be inverted by it.", "The remaining notes are on the crystal's structure and ground state.", "The ground state's band edges weren't searched for again with spin–orbit coupling, so its gap with that may be too wide."]}, "run_times": {"this_property": ["HSE06 single point with band energies (36 atoms, 8 k-points, bands at 3 k-points, spin-polarised): 7.8 min on 32 vCPUs (Intel Xeon)."]}}